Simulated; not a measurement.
{"film": "Mo", "face": "Mo(111)", "precursor": "MoOCl4", "co_reactants": ["H2"], "about": "A calculated cycle of thermal atomic layer deposition (ALD), in growth on one face of the film itself, so it says nothing of nucleation on another material. Its values are calculated, and use a measurement only where they say so. The precursor and the process may never have been tried, and volatility wasn't calculated. * marks an adsorbed species, (g) a gas and (s) a solid. Formulas show which atoms are joined, and no multiple bonds.", "caveat": "In rev-vdW-DF2's tests of this slab with Cl, CO and an adatom, a finer k-mesh than the energies' moved an energy of adsorption by up to 0.03 eV (1.5%), a wider cell (where the site was the same) by 0.010 eV (0.6%), and more held layers by 0.06 eV (3.7%), where the percentages are of those energies' mean size.", "series": ["Thermal ALD on Mo(111) with H2, in which the metal's precursor changes", "Thermal ALD on Mo(111) from MoOCl4, in which the co-reactant changes", "Thermal ALD from MoOCl4 and H2, in which the film or its face changes"], "conditions": "MoOCl4 at 10 Pa for 2 s, then H2 at 100 Pa for 10 s, each followed by 5 s in vacuum.", "method": {"slab": "The slab was cut from the crystal at rev-vdW-DF2's lattice (a = 3.149 Å), and is 9.7 Å thick, with its lowest 50% of atoms held. In rev-vdW-DF2 its surface energy is 8% above that of the lowest face that was tried, (110).", "dft": "Plane-wave PAW DFT in our DFT code. Each adsorbed fragment and each step was calculated alone on a slab about 11 to 14 Å wide. Learned potentials proposed poses and paths, and rev-vdW-DF2 gave the structures and the adsorbates' harmonic vibrations. r²SCAN+rVV10, optB88-vdW and RPBE are single points on those. optB88-vdW is close kin to rev-vdW-DF2, so their agreement shows little. RPBE has no dispersion, and can leave a molecule unbound on those structures, which acts as a false barrier to its landing, so its kinetics means little for bulky precursors.", "network": "The steps were listed by rule: the loss of each ligand, the scissions of small fragments, chosen transfers of H and of ligands, and the ways to volatile products. A step outside that list may be faster. A metal complex or silane that any of our cycles doses is taken only in the pose in which it lands, even where a step makes it on the face. Some have a form that is lower by 0.2 to about 2 eV, so such a step can be far too slow.", "rates": "Harmonic transition-state theory, on the adsorbates' own modes less a saddle's lowest, with those under 50 cm⁻¹ raised to that, and ideal gases with their full entropy. There's no tunnelling, and equivalent paths count once. Diffusion and a molecule's landing in its adsorbed state are assumed to have no barrier. An atom joins or leaves a solid, with no barrier, as a bare adatom. On a flat face a lone one usually lies well above the solid, so the last ligand may leave more easily at a real step or island. A metal atom can also do so with one of the face's O, as at a kink, and in a further run with one halogen. Either can give etching, which may or may not be real. Where DFT's layers of a compound film's own elements, or of Al or Zn, gather into islands, atoms also pass straight between those and the solids, which can speed etching as well as growth, though a step's values are a lone adatom's. Other atoms first have to leave theirs.", "simulation": "Our own mean-field rate equations, with 15 sites a nm² and nothing fitted to measurements, ran from the clean face for up to 100 cycles. Residues can go on building up for thousands, so even a growth that isn't marked as still changing may later fall, or stop. By-products never return, one with a metal, Si or B but no C or H leaves no faster than its vapour pressure in that functional allows (where it isn't also a reactant, and the calculated solids and 100 Pa of O2 can make it up; RPBE's is often many powers of ten above the others', and can give false etching), and the face keeps its structure. In a cycle, residues stay on top and block the face, and a solid that their chemical potentials favour is only noted. The precursor was also run by itself, on the steps that all its cycles on this face share, and once more with its metal's carbides, nitrides, oxides and phosphides free to grow and one atomic layer of the film within reach. Any carbon of its own can also become graphite, with no barrier, in a third such run, and in no other. In those three its own O, and its N except on a nitride, are crowded as its other fragments are. No other solid has a surface of its own, so the model can miss the growth of an oxide that ends a real window. The cycles ended sooner only where they repeated exactly, or were very slow to integrate. Any others are marked as still changing if their deposit varied by over 5% plus 0.005 atoms a nm² in the last 30, unless they swing. A swing's mean can depend on the time steps. Bare foreign adatoms that are under 1e-20 a site name no solid, unless the face also holds islands of them, or bare carbon chains.", "crowding": "A fragment's binding weakens as in DFT's layers of it, or of one with the same two or more atoms other than H, and steeply beyond the densest, which a small cell can make too sharp for a large ligand. Any other, and NH3, is raised by the layer's spreading pressure times its van der Waals footprint, and if it's volatile by at most its binding. Any attraction in DFT's layers is left out, unless single atoms gather into islands. A gas with a calculated vapour pressure counts as volatile above 1e-4 Pa, a sharp switch that can itself start or stop the growth. Only this cycle's own layers lend their curves, so another cycle on this face may crowd the same fragment differently. A molecule that may lie on top of the layer takes almost no room, so one that evaporates slowly can pile up past a layer. A metal complex's saddle is raised as its reactants are, and any other by the mean of its two sides. There are no hydrogen bonds between unlike species, so NH3 and H2O are hindered too much. In 5678 of our rev-vdW-DF2 calculations of a fragment or a saddle in a layer of another, made after this rule was chosen, the mean rise was 0.52 eV, and 0.80 eV by this rule, whose mean error was 0.50 eV (77% of the rises' mean size). 40% of those layers were of O, CO, Cl or F, and 75% on pure metals. A full layer can jam, since a step's products need their whole size in it, which can give a false lack of growth. Growth can be very sensitive to those sizes: making one residue 7% smaller cut one cycle's a hundredfold, and giving fragments that differ only in H their own sizes, in place of one, moved some onsets by over 200 K, in several functionals alike. The model also assumes that H crowds only H, that bare metal atoms crowd only each other, that a co-reactant's own O, N, halogen, Si, B, Al or Zn species crowd only each other (but for O beside a halide or oxide precursor), and that all the rest crowd each other. In DFT's layers those groups do crowd each other. The assumption stands in for a real layer's defects and for reactions on top of it, so the groups' amounts can add up to more than a real face holds. One further run has a single group. MoO and MoOH take MoO2's curve, scaled by their footprints."}, "checks_against_measurements": ["This model missed our pass mark against published processes (70% of each outcome right, and temperatures within 50 K, better than guessing their median and 75% in order). So did an earlier version, whose cases guided its changes. It ran at its own doses, on flat faces, and is fitted to no case, but wasn't built blind to any. Growth counted, self-limited or not, at any temperature that the paper tried, unless one foreign solid stayed favoured. The figures are rev-vdW-DF2's. Its new cases are too few for a pass. Of 6 processes that grew the metal, it grew it in 3, but all of those are just old cases with one more dose. In 6 that grew an oxide or a nitride, it grew no metal, but nothing else either. For 7 precursors, its temperatures of decomposition were a mean 219 K from the published ones (42% of the absolute temperature; +162 K with its sign), or 120 K (23%; +40 K) if their carbon can become graphite, against 85 K for guessing their median. Many of the published ones are only upper bounds, and one is disputed. On the old cases, which are no test of the changes, it grew the metal in 19 of the 24 that did (RPBE in 4, and rev-vdW-DF2 in 2 if every adsorbate crowds every other), and wrongly in 3 of the 11 that didn't. It was off by 78 K (16%; +58 K) in 18 lowest reported temperatures of growth, against 47 K for guessing, and by 267 K (50%; +255 K) in 8 of decomposition, or 126 K (24%; +37 K) with graphite, against 86 K. Temperatures outside 50 to 650 °C count as those ends, and without graphite 9 of the 15 precursors didn't decompose below 650 °C. Most of the processes that grew the metal burn the ligands of Ru, Rh or Ir, and none confirms the model's growth from a chloride, or of a silicide or an aluminide.", "The model also missed our pass mark on published processes for Co, Cu, Ni, Pt, W and four nitrides, with no silicide or aluminide among them. They were listed beforehand, but the model was then changed after runs on closely related cycles, and a few weren't calculated. In rev-vdW-DF2 it grew the metal in 13 of 15 that did (7 if every adsorbate crowds every other, and 4 in RPBE), though two of those were only a Cu precursor's own decomposition. The count stayed at 13 until more of nitrogen's steps were added, which made it 14, but that came after these results had been seen, so the gain is no test. It grew the metal in just 2 of 12 more that had been set aside as poorer tests. It grew a conducting nitride in 2 of 10 that did, and only from 450 °C. Of 28 that gave an oxide, another nitride or nothing, it wrongly grew the conductor in 11 (4 with that crowding), and nothing in 14. With O₂ or O₃ as the only co-reactant, all 12 processes of Co, Cu, Ni and W really gave oxides, but it gave the metal in 7. It was off by a mean 122 K (23% of the absolute temperature; +89 K with its sign) in 11 lowest reported temperatures of growth, most of all on the nitrides, against 79 K for guessing their median. In 11 temperatures of decomposition, many only bounds and none on Cu or Ni, it was off by 264 K (51%; +264 K), or 135 K (26%; +84 K) with graphite, against 66 K. Those figures count as 650 °C the 2 that didn't grow below that, and the 7 that didn't decompose (1 with graphite).", "Against the tabulated enthalpies of 26 whole reactions of 12 precursors (halides, carbonyls and RuO₄), for each molecule of precursor, the mean absolute error was 1.57 eV (47% of the mean size) in rev-vdW-DF2, 1.59 (47%) in r²SCAN+rVV10, 1.94 (57%) in optB88-vdW and 1.76 (52%) in RPBE. Every one was too far uphill in every method, so the methods' spread doesn't show this error. VASP repeated three of them in all but RPBE, and was a further 0.05 to 0.36 eV uphill (2% to 13% of the error). In rev-vdW-DF2, 93 differences between them of over 0.3 eV (5.1 on average) were 15% off, and 95% had the right sign. So rev-vdW-DF2 missed our pass mark (0.5 eV and 15%). For 3 that burn two precursors' ligands, the mean absolute error was 5.53 eV (8.9% of the mean size) in rev-vdW-DF2, 4.46 (7.1%) in r²SCAN+rVV10, 5.67 (9.1%) in optB88-vdW and 4.88 (7.8%) in RPBE. So rev-vdW-DF2 missed our pass mark (the same).", "Against 15 barriers of small molecules on Ru, Rh, Ir and NiAl, derived from measurements (three are those of functionals that match molecular beams, one of them RPBE), the mean absolute error was 0.41 eV (46% of the mean size) in rev-vdW-DF2, 0.50 (55%) in r²SCAN+rVV10, 0.35 (39%) in optB88-vdW and 0.16 (18%) in RPBE. On average rev-vdW-DF2 put the 7 from the gas 0.56 eV (77%) too low, the 5 splittings on the surface 0.29 eV (31%) too low and the 3 recombinations 0.28 eV (22%) too high. In rev-vdW-DF2, 29 differences between them of over 0.2 eV (0.87 on average) were 58% off, and 86% had the right sign. So rev-vdW-DF2 missed our pass mark (0.2 eV and 25%, with differences under 50% off and 85% right in sign). RPBE met it. Trends between faces are barely tested. No measured case had a halogen, a precursor or a large ligand, or was on Mo or a silicide.", "Against 9 binding energies of H, O and small molecules on Ru, Rh and Ir, derived from measurements, the mean absolute error was 0.33 eV (29% of the mean size) in rev-vdW-DF2, 0.49 (43%) in r²SCAN+rVV10, 0.33 (29%) in optB88-vdW and 0.29 (25%) in RPBE. In rev-vdW-DF2, all of them were too strong. RPBE's error is mostly that of NH₃ and two alkanes, which it binds too weakly or not at all. In rev-vdW-DF2, 7 differences between them of over 0.2 eV (0.61 on average) were 25% off, and 100% had the right sign. So rev-vdW-DF2 missed our pass mark (0.2 eV and 25%, with differences under 50% off and 85% right in sign). Trends between faces are barely tested. No measured case had a halogen, a precursor or a large ligand, or was on Mo or a compound."], "this_network": {"fragments": 25, "steps": {"with a saddle": 24, "with no saddle on their lowest proposed path": 2, "with an estimated top": 5, "dropped, since a fragment of theirs falls apart by itself": 6, "left out for want of a value": 2}, "layers": 6, "left_out": ["Mo(OH)Cl4* + H* → MoCl4* + H2O*", "H2* + Cl* → HCl* + H*"]}, "how_steps_are_given": "Each functional's list is the reaction energy and the barrier (electronic, in eV), and log10 of the rate constant per second at 200, 300 and 400 °C. All are for the bare face, and count from reactants that lie apart, so crowding changes them. A rate is the constant times each reactant's coverage, and a landing's is for one site at its dose's pressure. The bonds and the prefactor are rev-vdW-DF2's, and the prefactor goes with the electronic barrier at 300 °C. The lists of fastest steps rank only scissions, chosen transfers and desorption, and not additions or most other reverse steps, which may be faster.", "cycle": {"simulation": "rev-vdW-DF2's at 150 °C", "outcome": "self-limited growth", "its last cycle's balance for each Mo atom, to two figures, without traces but with side reactions, which an endless supply of gas can make huge": "8.6 MoOCl4(g) + 6.3 H2(g) → Mo(s) + 3.3 MoCl4(g) + 4.3 MoO2Cl2(g) + 13 HCl(g)", "doubt": "For its gases to leave at 150 °C, the model's crowding has to weaken their binding: HCl's by at least 1.3 eV, MoO2Cl2's by at least 4.5 eV and MoCl4's by at least 4.0 eV. On a real face they may stay, or react in another way.", "route": "One closed route along that cycle's net flows, for one unit of Mo. Others run beside it, so its net reaction needn't be the balance.", "net": {"reaction": "2 MoOCl4(g) + 3 H2(g) → Mo(s) + MoO2Cl2(g) + 6 HCl(g)", "electronic energy, and free energy at 200, 300 and 400 °C with each gas at 1 bar, in eV": {"rev-vdW-DF2": [1.09, -0.42, -0.74, -1.04], "r²SCAN+rVV10": [1.06, -0.45, -0.77, -1.07], "optB88-vdW": [1.47, -0.04, -0.36, -0.66], "RPBE": [0.62, -0.89, -1.2, -1.51]}, "agreement": "The functionals agree on the sign at 300 °C, where they differ by up to 0.84 eV, or 109% of its mean size.", "by_other_methods": {"about": "Enthalpy at 298 K, partly from measurement. The gases and the solid's free atoms are in each method, in Gaussians, with rev-vdW-DF2's vibrations. The atoms condense by their elements' measured enthalpies of sublimation (CRC Handbook, 2000), and a compound forms from its elements in rev-vdW-DF2. It has no spin–orbit coupling, whose lowering of a heavy atom would put deposition further downhill. No rate or simulation uses it. Against the tabulated enthalpies of 12 reductions of gaseous halides and oxides by H₂, the mean absolute error was 0.46 eV (20% of the mean size) in ωB97M-V, 0.55 (23%) in ωB97M(2) and 0.35 (15%) in CCSD(T). So ωB97M-V missed our pass mark (0.5 eV and 15%). On the 26 reactions by which the slabs' methods were checked, the mean absolute error was 0.72 eV (21% of the mean size) in ωB97M-V, 0.85 (25%) in ωB97M(2) and 0.32 (9.4%) in CCSD(T). On the 3 that burn ligands, the mean absolute error was 1.68 eV (2.7% of the mean size) in ωB97M-V, 1.68 (2.7%) in ωB97M(2) and 0.32 (2.1%) in CCSD(T) (on the 1 that gave a value). No scored case had Rh or Ir.", "enthalpy_at_25_°C_eV": {"CCSD(T)": -1.09, "ωB97M-V": -1.35, "ωB97M(2)": -0.61}}}, "doses": [{"dose": "MoOCl4", "sum": "2 MoOCl4(g) → MoO2Cl2(g) + MoCl3* + 3 Cl*", "steps": [{"step": "MoOCl4(g) → MoOCl* + 3 Cl*", "times": "2", "note": "No minimum was found for MoOCl4*, whose pieces stand for it.", "rev-vdW-DF2": [-9.1, 0.0, 3.7, 3.7, 3.6], "r²SCAN+rVV10": [-10.07, 0.0, 3.7, 3.7, 3.6], "optB88-vdW": [-9.05, 0.0, 3.7, 3.7, 3.6], "RPBE": [-7.23, 0.0, 3.7, 3.7, 3.6]}, {"step": "MoOCl* + Cl* → MoOCl2*", "times": "2", "rev-vdW-DF2": [0.14, 0.41, 7.7, 8.5, 9.0], "r²SCAN+rVV10": [0.17, 0.49, 6.9, 7.8, 8.5], "optB88-vdW": [0.15, 0.43, 7.5, 8.3, 8.9], "RPBE": [0.1, 0.35, 8.4, 9.0, 9.5], "bonds_at_the_saddle": "Mo–Cl 2.92 Å", "log10_prefactor": 12.1}, {"step": "MoOCl2* → MoCl2* + O*", "rev-vdW-DF2": [0.01, 0.66, 6.3, 7.6, 8.4], "r²SCAN+rVV10": [0.04, 0.78, 5.0, 6.5, 7.5], "optB88-vdW": [0.02, 0.62, 6.8, 8.0, 8.8], "RPBE": [0.08, 0.35, 9.6, 10.3, 10.7], "bonds_at_the_saddle": "Mo–O 3.52 Å", "log10_prefactor": 13.4}, {"step": "MoOCl2* + O* → MoO2Cl2*", "rev-vdW-DF2": [0.16, 0.72, 5.1, 6.4, 7.3], "r²SCAN+rVV10": [0.16, 0.8, 4.3, 5.7, 6.8], "optB88-vdW": [0.18, 0.69, 5.4, 6.7, 7.6], "RPBE": [0.22, 0.6, 6.4, 7.5, 8.3], "bonds_at_the_saddle": "Mo–O 2.74 Å", "log10_prefactor": 12.8}, {"step": "MoO2Cl2* → MoO2Cl2(g)", "rev-vdW-DF2": [6.17, 6.17, -46.4, -35.1, -27.2], "r²SCAN+rVV10": [6.83, 6.83, -53.4, -40.9, -32.1], "optB88-vdW": [6.05, 6.05, -45.2, -34.1, -26.3], "RPBE": [4.25, 4.25, -26.0, -18.3, -12.8], "log10_prefactor": 19.1}, {"step": "MoCl2* + Cl* → MoCl3*", "rev-vdW-DF2": [0.18, 0.43, 7.7, 8.5, 9.1], "r²SCAN+rVV10": [0.24, 0.51, 6.8, 7.8, 8.4], "optB88-vdW": [0.18, 0.4, 8.1, 8.8, 9.3], "RPBE": [0.14, 0.32, 8.9, 9.5, 9.9], "bonds_at_the_saddle": "Mo–Cl 3.53 Å", "log10_prefactor": 12.3}]}, {"dose": "H2", "sum": "MoCl3* + 3 H2(g) + 3 Cl* → Mo(s) + 6 HCl(g)", "steps": [{"step": "MoCl3* → MoCl2* + Cl*", "rev-vdW-DF2": [-0.18, 0.25, 10.2, 10.7, 11.0], "r²SCAN+rVV10": [-0.24, 0.28, 9.9, 10.4, 10.7], "optB88-vdW": [-0.18, 0.21, 10.5, 10.9, 11.2], "RPBE": [-0.14, 0.18, 10.9, 11.3, 11.5], "bonds_at_the_saddle": "Mo–Cl 3.53 Å", "log10_prefactor": 12.8}, {"step": "MoCl2* → MoCl* + Cl*", "rev-vdW-DF2": [-0.03, 0.23, 10.2, 10.7, 11.0], "r²SCAN+rVV10": [-0.07, 0.24, 10.1, 10.6, 10.9], "optB88-vdW": [-0.03, 0.24, 10.2, 10.6, 10.9], "RPBE": [0.03, 0.34, 9.1, 9.7, 10.2], "bonds_at_the_saddle": "Mo–Cl 3.09 Å", "log10_prefactor": 12.7}, {"step": "H2(g) → H2*", "times": "3", "rev-vdW-DF2": [-0.22, 0.0, 5.8, 5.7, 5.7], "r²SCAN+rVV10": [-0.3, 0.0, 5.8, 5.7, 5.7], "optB88-vdW": [-0.19, 0.0, 5.8, 5.7, 5.6], "RPBE": [-0.03, 0.0, 4.2, 4.3, 4.4]}, {"step": "MoCl* → Mo* + Cl*", "rev-vdW-DF2": [0.15, 0.39, 8.5, 9.2, 9.7], "r²SCAN+rVV10": [0.15, 0.41, 8.2, 9.0, 9.5], "optB88-vdW": [0.14, 0.39, 8.5, 9.2, 9.7], "RPBE": [0.24, 0.52, 7.1, 8.1, 8.7], "bonds_at_the_saddle": "Mo–Cl 3.20 Å", "log10_prefactor": 12.6}, {"step": "H2* → 2 H*", "times": "3", "rev-vdW-DF2": [-0.9, 0.1, 12.6, 12.6, 12.7], "r²SCAN+rVV10": [-1.05, 0.07, 12.9, 12.9, 12.9], "optB88-vdW": [-0.91, 0.12, 12.4, 12.5, 12.5], "RPBE": [-0.9, 0.1, 12.6, 12.6, 12.7], "bonds_at_the_saddle": "H–H 1.21 Å", "log10_prefactor": 13.5}, {"step": "Cl* + H* → HCl(g)", "times": "6", "note": "No minimum was found for HCl*, whose pieces stand for it.", "rev-vdW-DF2": [2.69, 2.69, -13.6, -8.6, -5.2], "r²SCAN+rVV10": [3.01, 3.01, -17.0, -11.4, -7.6], "optB88-vdW": [2.73, 2.73, -14.0, -9.0, -5.5], "RPBE": [2.17, 2.17, -8.0, -4.0, -1.3], "log10_prefactor": 15.0}, {"step": "Mo* → Mo(s)", "reaction_energy_eV": {"rev-vdW-DF2": -0.21, "r²SCAN+rVV10": -0.24, "optB88-vdW": -0.19, "RPBE": -0.17}}]}]}, "competing_reactions": {"fastest_steps_of_each_reactant_and_ligand": {"H2*": [{"step": "H2* → H2(g)", "rev-vdW-DF2": [0.22, 0.22, 12.4, 12.7, 12.9], "r²SCAN+rVV10": [0.3, 0.3, 11.6, 12.0, 12.3], "optB88-vdW": [0.19, 0.19, 12.8, 13.0, 13.1], "RPBE": [0.03, 0.03, 13.0, 13.1, 13.1], "log10_prefactor": 14.7}, {"step": "H2* → 2 H*", "values": "as above"}, {"step": "H2* + O* → OH* + H*", "rev-vdW-DF2": [-0.28, 0.48, 7.8, 8.6, 9.2], "r²SCAN+rVV10": [-0.41, 0.49, 7.7, 8.5, 9.1], "optB88-vdW": [-0.3, 0.46, 8.1, 8.8, 9.4], "RPBE": [-0.5, 0.29, 9.8, 10.3, 10.6], "bonds_at_the_saddle": "H–H 0.98 Å, H–O 1.30 Å", "log10_prefactor": 12.8}]}, "the_precursor_alone": {"about": "One dose and purge of the precursor on the clean face at 400 °C, in rev-vdW-DF2's simulation.", "gases_given_off_less_taken_up_per_nm2": {"MoOCl4(g)": -40, "MoCl4(g)": 26, "MoO2Cl2(g)": 18, "MoOCl3(g)": 3.3, "Cl2(g)": 0.011}, "left_on_each_nm2": {"Cl*": 2.2, "MoCl3*": 2.2, "Mo*": 0.97}, "doubt": "For its gases to leave at 400 °C, the model's crowding has to weaken their binding: MoCl4's by at least 3.0 eV, MoO2Cl2's by at least 3.5 eV and MoOCl3's by at least 4.7 eV. On a real face they may stay, or react in another way.", "one_of_its_routes": "1/4 Mo(s) + MoOCl4(g) → 3/4 MoCl4(g) + 1/2 MoO2Cl2(g)", "steps": [{"step": "MoOCl4(g) → MoOCl* + 3 Cl*", "values": "as above"}, {"step": "MoOCl* + Cl* → MoOCl2*", "values": "as above"}, {"step": "MoOCl2* → MoCl2* + O*", "times": "1/2", "values": "as above"}, {"step": "MoOCl2* + O* → MoO2Cl2*", "times": "1/2", "values": "as above"}, {"step": "MoO2Cl2* → MoO2Cl2(g)", "times": "1/2", "values": "as above"}, {"step": "MoCl2* + 2 Cl* → MoCl4*, with no saddle by assumption", "times": "3/4", "note": "Many starts of MoCl4* fell apart as they relaxed on the learned potential PET-MAD, so the simulation lets it split and rejoin with no saddle, beside any path that has one. DFT didn't test that.", "reaction_energy_eV": {"rev-vdW-DF2": 2.3, "r²SCAN+rVV10": 2.51, "optB88-vdW": 2.18, "RPBE": 2.43}}, {"step": "MoCl4* → MoCl4(g)", "times": "3/4", "rev-vdW-DF2": [5.66, 5.66, -41.3, -31.0, -23.8], "r²SCAN+rVV10": [5.83, 5.83, -43.1, -32.5, -25.1], "optB88-vdW": [5.66, 5.66, -41.3, -31.0, -23.8], "RPBE": [3.8, 3.8, -21.5, -14.7, -9.9], "log10_prefactor": 18.7}, {"step": "Mo(s) → Mo*", "times": "1/4", "reaction_energy_eV": {"rev-vdW-DF2": 0.21, "r²SCAN+rVV10": 0.24, "optB88-vdW": 0.19, "RPBE": 0.17}}, {"step": "Mo* + Cl* → MoCl*", "times": "1/4", "rev-vdW-DF2": [-0.15, 0.24, 9.7, 10.1, 10.4], "r²SCAN+rVV10": [-0.15, 0.26, 9.4, 9.9, 10.3], "optB88-vdW": [-0.14, 0.25, 9.5, 10.0, 10.3], "RPBE": [-0.24, 0.27, 9.3, 9.8, 10.2], "bonds_at_the_saddle": "Mo–Cl 3.20 Å", "log10_prefactor": 12.2}, {"step": "MoCl* + Cl* → MoCl2*", "times": "1/4", "rev-vdW-DF2": [0.03, 0.26, 9.4, 9.9, 10.3], "r²SCAN+rVV10": [0.07, 0.3, 9.0, 9.5, 9.9], "optB88-vdW": [0.03, 0.27, 9.3, 9.8, 10.2], "RPBE": [-0.03, 0.3, 9.0, 9.5, 9.9], "bonds_at_the_saddle": "Mo–Cl 3.09 Å", "log10_prefactor": 12.2}]}, "by_thermodynamics": {"about": "Each reactant's most favourable overall reaction by itself or with the film, whatever its rate, among the calculated solids and this network's gases, by rev-vdW-DF2's free energy at 300 °C.", "MoOCl4": {"reaction": "3/2 Mo(s) + MoOCl4(g) → 2 MoCl2(s) + 1/2 MoO2(s)", "electronic energy, and free energy at 200, 300 and 400 °C with each gas at 1 bar, in eV": {"rev-vdW-DF2": [-2.94, -1.76, -1.53, -1.3], "r²SCAN+rVV10": [-3.42, -2.24, -2.01, -1.78], "optB88-vdW": [-3.24, -2.06, -1.83, -1.6], "RPBE": [-1.34, -0.16, 0.08, 0.31]}, "agreement": "The functionals disagree on the sign at 300 °C, where they differ by up to 2.09 eV, or 153% of its mean size."}, "H2": "none"}, "decomposition_in_the_gas": {"method": "Single points in Gaussian bases in our DFT code, on PBE0-D3(BJ) structures, for the single steps that a search with the learned potential OrbMol-v2 found likeliest. Saddles have transition-state theory's rates, and bonds that break without one a ceiling, from rejoining at every collision. The rates are for 10 Pa of the vapour in 100 Pa of N2, and are forward ones alone, so less is lost where the products rejoin. Surfaces, chains and routes of several steps aren't counted, and can be far faster. Against 5 measured rates of silanes' and aluminium alkyls' eliminations at high pressure, the rates were off by a mean factor of 18.1 in ωB97M-V, 19.8 in PBE0-D3(BJ) and 86.0 in r²SCAN-D4. As free-energy barriers, in ωB97M-V, 8 differences between them of over 0.2 eV (0.68 on average) were 29% off, and 100% had the right sign. So ωB97M-V missed our pass mark (tenfold, with differences under 50% off and 85% right in sign). No transition metal's rate was checked, nor the slowing at low pressure. These rates aren't in the simulation.", "MoOCl4": {"fastest_at_400_°C": "MoOCl4 → MoOCl3 + Cl", "log10 of a ceiling on the calculated channels' forward rate per second at 200, 300 and 400 °C": {"ωB97M-V": [-3.8, -0.9, 1.0], "PBE0-D3(BJ)": [-5.6, -2.3, -0.1], "r²SCAN-D4": [-8.2, -4.3, -1.8], "ωB97M(2)": [-5.7, -2.4, -0.2], "CCSD(T)": [-4.7, -1.6, 0.4]}}, "H2": {"fastest_at_400_°C": "H2 → 2 H", "log10 of a ceiling on the calculated channels' forward rate per second at 200, 300 and 400 °C": {"ωB97M-V": [-39.8, -31.6, -25.8], "PBE0-D3(BJ)": [-38.0, -30.1, -24.5], "r²SCAN-D4": [-39.4, -31.3, -25.6], "ωB97M(2)": [-39.8, -31.6, -25.8], "CCSD(T)": [-40.2, -31.9, -26.1]}}}}, "simulated_growth": {"about": "Simulated every 25 °C. Growth is the metal's atoms a nm² in the last cycle, and counts from 0.15. It's unlimited, as in chemical vapour deposition, if it's over 30 or if a dose of the precursor by itself still deposits over a quarter as much after 200 to 1,900 s of it, on the shared steps, which lack any traps or routes that this cycle's add. That deposit may then still be changing, by tenfold or more. What one reactant deposits otherwise is named at about that share, and etching is a net loss of the metal. Such rates assume an endless supply of gas. Self-limited growth needn't be saturated, since the cycle may clear the residues that stop a reactant by itself. A window is where growth is self-limited, the metal's share of the deposit is within 9 at.% of the film's, the precursor doesn't go on depositing with its residues, and no foreign solid is named. One is named only if it's favoured at the end of every dose (in unlimited growth, of the precursor's), among the elements and the incomplete set of compounds, nearly all binary, that were calculated. The face also has to hold over one atom a nm² of each of its foreign elements, even if only in whole ligands, so a solid may be favoured within a window too. Of several, the one that gains most for each of its atoms is named, though another may be more stable. All four functionals put every checked deposition from a halide, a carbonyl or RuO4 too far uphill, by about half of its enthalpy's mean size, so a lack of growth, or etching, may be false even where they agree.", "doubt": "In rev-vdW-DF2 at 50 to 125 °C the cycles leave over 1.5 units of adsorbed oxide on each nm². Its crowding is from DFT's layers, which from 5 or 6 units a nm² are two storeys of linked oxide, so a real face may go on oxidising. Those curves are unsure among O*, and any oxyhalides keep their footprints. Whether rev-vdW-DF2 has a window rests on which adsorbates are assumed to crowd each other.", "rev-vdW-DF2": {"outcomes": {"50 to 125 °C": "no growth of Mo", "150 °C": "self-limited growth", "175 to 650 °C": "etching"}, "°C": [100, 150, 200, 250, 300, 350, 400], "Mo in a cycle": [0.0076, 0.17, -0.89, -0.79, -0.28, -1.2, -8.5], "Mo from the precursor alone": [0, 0, 0, 0, -0.023, -2.9, -9.8], "at_125_°C_where_the_cycles_give_no_growth": {"left_on_each_nm2": {"MoO2*": 2.0, "MoCl3*": 2.0, "H*": 0.55, "MoO2Cl*": 0.47}, "most_limiting_step": "The face is still slowly filling with O, of which the doses remove less than they bring."}}, "r²SCAN+rVV10": {"outcomes": {"50 to 150 °C": "no growth of Mo", "175 °C": "no growth of Mo, with solid MoO2 favoured", "200 °C": "self-limited growth, with solid MoO2 favoured", "225 to 650 °C": "etching"}, "°C": [100, 150, 200, 250, 300, 350, 400], "Mo in a cycle": [0, 0.0092, 0.34, -0.73, -0.47, -0.18, -1.4], "Mo from the precursor alone": [0, 0, 0, 0, 0, -0.024, -3.1], "still_changing_in_the_last_cycle": "150 °C", "at_175_°C_where_the_cycles_give_no_growth": {"left_on_each_nm2": {"MoO2*": 8.4, "H*": 2.4, "MoO2Cl*": 0.5, "Mo*": 0.072}}}, "optB88-vdW": {"outcomes": {"50 to 125 °C": "no growth of Mo", "150 to 650 °C": "etching"}, "°C": [100, 150, 200, 250, 300, 350, 400], "Mo in a cycle": [0, -0.37, -0.92, -0.88, -0.57, -1.8, -28], "Mo from the precursor alone": [0, 0, 0, 0, -0.074, -2.9, -28], "at_125_°C_where_the_cycles_give_no_growth": {"left_on_each_nm2": {"MoCl3*": 3.0, "H*": 0.53, "Mo*": 0.12}, "most_limiting_step": "Cl* + H* → HCl(g), in the dose and purge of H2. Its barrier on the bare face is 2.73 eV. Made ten times faster both ways, it raises the growth a few cycles later from 0.024 to 0.081, the most of 9 tried that pile up no residue. Over the last 20 of 200 more cycles the mean growth is 0.082 with that haste, and 0.024 without."}}, "RPBE": {"outcomes": {"50 to 125 °C": "no growth of Mo", "150 to 650 °C": "etching"}, "°C": [100, 150, 200, 250, 300, 350, 400], "Mo in a cycle": [0.12, -1.7, -2.3, -7.4, -95, -990, -5100], "Mo from the precursor alone": [0, -0.11, -2.3, -7.5, -95, -990, -5100], "at_125_°C_where_the_cycles_give_no_growth": {"left_on_each_nm2": {"MoCl3*": 2.9, "Cl*": 0.26, "Mo*": 0.25, "H*": 0.25}}}, "rev-vdW-DF2, if every adsorbate crowds every other": {"50 to 275 °C": "no growth of Mo, with solid MoCl2 favoured", "300 to 650 °C": "etching"}, "rev-vdW-DF2, if a metal atom can join or leave the film with one halogen, as at a kink": {"50 to 125 °C": "no growth of Mo", "150 °C": "self-limited growth", "175 to 650 °C": "etching"}}, "one_simulated_cycle": {"about": "Cycle 23 of rev-vdW-DF2's simulation at 150 °C, on each nm². Only the largest amounts are given.", "doses": [{"dose": "MoOCl4", "gases_given_off_less_taken_up": {"MoOCl4(g)": -1.4, "MoO2Cl2(g)": 0.72, "MoCl4(g)": 0.56, "HCl(g)": 0.097}, "left_after_its_purge": {"MoCl3*": 1.8, "MoO2Cl2*": 1.4, "Cl*": 0.63, "Mo*": 0.12}}, {"dose": "H2", "gases_given_off_less_taken_up": {"HCl(g)": 2.0, "H2(g)": -1.1}, "left_after_its_purge": {"MoCl3*": 1.6, "MoO2Cl*": 1.4, "Cl*": 0.49, "Mo*": 0.12, "H*": 0.1}}]}, "simulated_window_up_to_400_°C": {"rev-vdW-DF2": "150 °C", "r²SCAN+rVV10": "none", "optB88-vdW": "none", "RPBE": "none", "agreement": "The functionals disagree on whether there is one.", "rev-vdW-DF2, if every adsorbate crowds every other": "none", "rev-vdW-DF2, if the steps whose tops weren't found have no barrier": "150 °C", "rev-vdW-DF2, if a metal atom can join or leave the film with one halogen, as at a kink": "150 °C", "caveat": "Within rev-vdW-DF2's window, a long dose of the precursor by itself favours solid MoCl2. It might go on decomposing on that solid, which the model can't show, so a real window may end far lower.", "solids_within_a_cycle": "At 150 °C rev-vdW-DF2 favours solid MoCl2 after MoOCl4, by 0.16 eV an atom. The model keeps such atoms on top, for another dose to remove, so a real film may be less pure, or that solid.", "self-limited growth, without the window's other conditions": {"rev-vdW-DF2": "150 °C", "r²SCAN+rVV10": "200 °C", "optB88-vdW": "none", "RPBE": "none"}}}